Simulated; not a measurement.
{"formula": "Cs2AgVBr6", "space_group": "Fm-3m", "property": "relaxed structure and formation energy", "method": {"name": "r²SCAN+U+rVV10 (U = 1 eV on V)", "program": "dft", "known_error": "On oxides and halides with a U in our tests, it missed measured formation enthalpies by 0.03 eV per atom and volumes by 2% on average. Its competing phases and elements may have used any of our builds. Put on one zero, their energies agreed within 0.13 meV per atom in nine of ten, but about one magnetic run in fifty ended in another state."}, "notes": ["A learned potential took the relaxation's first steps, and DFT finished it. No distortion of lower symmetry was looked for, except any that an order of spins or orbitals brings, so the crystal may be unstable against one.", "The hull is built from a list of measured and predicted phases of these elements, in the same method. Most of those were relaxed by a learned potential and then loosely by DFT, which in a few left the potential's cell as it was.", "The energies of the metals with a U, and of O₂, F₂ and Cl₂, each have a shift that is fitted to measured formation enthalpies.", "The formation energy is relative to bcc Cs, fcc Ag, V's fitted energy and solid Br₂.", "Our list of phases has no other structure of this formula, so none was compared.", "Its gap is called direct or indirect in the zone of the magnetic cell, which is twice as large as the crystal's primitive cell and folds its bands.", "In our tests on five chlorides and bromides, the gap in r²SCAN with a U was up to 1.5 eV too narrow.", "r²SCAN+U+rVV10 can choose the wrong magnetic order, or give one to a crystal that really has none."], "caution": "Some of these results are doubtful; see the notes after them.", "structure": {"cell": {"a": 10.742}, "sites": [["Cs", "8c", 0.25, 0.25, 0.25], ["Ag", "4a", 0, 0, 0], ["V", "4b", 0.5, 0.5, 0.5], ["Br", "24e", 0.2616, 0, 0]], "relaxed_in": "r²SCAN+U+rVV10 (U = 1 eV on V)", "before_relaxation": {"source": "a calculated one from the Open Quantum Materials Database", "space_group": "Fm-3m", "cell": {"a": 10.885}, "sites": [["Cs", "8c", 0.25, 0.25, 0.25], ["Ag", "4a", 0, 0, 0], ["V", "4b", 0.5, 0.5, 0.5], ["Br", "24e", 0.2638, 0, 0]]}}, "values": {"formation_energy_eV_per_atom": -1.378, "energy_above_hull_meV_per_atom": 5, "band_gap_eV": 1.48, "gap_is_direct": true, "least_direct_gap_eV": 1.48, "density_g_per_cm3": 4.84, "volume_Å3_per_atom": 30.99, "magnetic_order": "antiferromagnetic", "kind_of_order_is_decided_in_this_method": true, "net_moment_μB_per_formula_unit": 0.0, "dimensions_of_bonding": 3, "is_polar": false, "nearest_neighbours_Å": {"V–Br": 2.56, "Ag–Br": 2.81, "Cs–Br": 3.8}, "neighbours": {"Cs": "12 Br at 3.80 Å [CsBr₁₂ cuboctahedron]", "Ag": "6 Br at 2.81 Å [AgBr₆ octahedron]", "V": "6 Br at 2.56 Å [VBr₆ octahedron]", "Br": "1 V at 2.56 Å, 1 Ag at 2.81 Å (V–Br–Ag 180°) and 4 Cs at 3.80 Å"}, "lowest_mixture_of_other_formulas": [{"formula": "Cs3V2Br9", "space_group": "P6_3/mmc", "share_of_atoms": 0.7, "formation_energy_eV_per_atom": -1.555, "structure_is_by_analogy": true}, {"formula": "CsAgBr2", "space_group": "Cmcm", "share_of_atoms": 0.2, "formation_energy_eV_per_atom": -1.254, "structure_is_from": "the Materials Project"}, {"formula": "AgBr", "space_group": "Fm-3m", "share_of_atoms": 0.1, "formation_energy_eV_per_atom": -0.436, "structure_is_from": "the Materials Project"}], "energy_above_that_mixture_meV_per_atom": 5}, "notes_on_the_results": {"notes": ["Through its 6 Br, Ag shares corners with 6 V. Through its 6 Br, V shares corners with 6 Ag. That count leaves out Cs.", "The spins lie 7.6 Å or more apart and hardly couple, so they would be paramagnetic at all but the lowest temperatures.", "Occupations of the d shells' natural orbitals, out of 1 for each spin, with U = 1 eV on V: V, majority 0.99 × 2, 0.32 × 2, 0.14 and minority 0.23 × 2, 0.09, 0.06 × 2.", "The electrons with a U may settle in several states, and this is the lowest that a search found in this cell. The orbitals with a U have less symmetry than the starting structure, and the atoms were free to follow."]}, "run_times": {"relaxation_and_ground_state": ["The learned potential PET-OMat, first guess at the structure, which DFT may not use (10 atoms): 7 s on 4 vCPUs (AMD EPYC).", "r²SCAN+U+rVV10 single point (10 atoms, 3×3×3 k-mesh, spin-polarised): 30 s on 4 vCPUs (Intel Xeon).", "r²SCAN+U+rVV10 search for the lowest filling of the orbitals, 2 runs (spin-polarised, light settings): 42 s (20 atoms, 4 k-points) and 2.6 min (10 atoms, 2×2×2 k-mesh) on 4 vCPUs (Intel Xeon).", "r²SCAN+U+rVV10 single point, 6 runs (10 atoms): from 7 s (3×3×3 k-mesh, light settings) to 16 s (3×3×3 k-mesh, spin-polarised) on 4 vCPUs (Intel Xeon), summing to 77 s.", "r²SCAN+U+rVV10 single point, 4 runs (20 atoms, spin-polarised, light settings): from 6 s (16 k-points) to 13 s (15 k-points) on 16 vCPUs, summing to 42 s.", "r²SCAN+U+rVV10 relaxation (10 atoms, 3×3×3 k-mesh, spin-polarised, 5 steps): 21 s on 4 vCPUs (Intel Xeon).", "r²SCAN+U+rVV10 relaxation, 4 runs (spin-polarised): from 10 s (10 atoms, 5×5×5 k-mesh, 2 steps) to 50 s (20 atoms, 64 k-points, 2 steps) on 16 vCPUs (Intel Xeon), summing to 89 s.", "r²SCAN+U+rVV10 single point with band energies, 2 runs (20 atoms, 64 k-points, spin-polarised): 37 s (bands at 27 k-points) and 51 s (bands at 50 k-points) on 16 vCPUs (Intel Xeon).", "Together these used 81 vCPU-minutes."]}}